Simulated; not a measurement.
{"formula": "Nd3InS6", "space_group": "Pnnm", "property": "electric field gradients and quadrupole couplings", "method": {"name": "r²SCAN", "program": "our DFT code", "known_error": "In our tests on 74 crystals, 83 quadrupole couplings of various elements lay typically 10% from the measured ones, and within 25% four times in five, though small ones can be far off."}, "notes": ["The gradients are for atoms at rest. Vzz is the tensor's principal value of largest size. A coupling is the size of eQVzz/h, for the isotope's tabulated quadrupole moment Q (Stone, IAEA, INDC(NDS)-0833, 2021). A site's number counts its element's sites in the structure's order.", "Spin–orbit coupling is left out, which can move the gradients at and beside In. In our tests it moved some heavy elements' by next to nothing, and Bi's in Bi₂Se₃ by over half.", "Any hyperfine field from the 4f moments of Nd is left out.", "The remaining notes are on the crystal's structure and ground state.", "Nd is calculated as trivalent, with its 4f electrons held in the core, so their moment and levels are left out. Its PAW file is pslibrary's, regenerated with an added f projector that was set by agreement with VASP.", "The gap in r²SCAN is typically 20 to 30% too narrow, by our tests."], "caution": "Some of these results are doubtful; see the notes after them.", "structure": {"cell": {"a": 13.865, "b": 16.782, "c": 3.971}, "sites": [["Nd", "4g", 0.2476, 0.1055, 0], ["Nd", "4g", 0.3116, 0.8539, 0], ["Nd", "4g", 0.4591, 0.2777, 0], ["In", "2a", 0, 0, 0], ["In", "2c", 0, 0.5, 0], ["S", "4g", 0.1107, 0.2522, 0], ["S", "4g", 0.1125, 0.8869, 0], ["S", "4g", 0.182, 0.7138, 0], ["S", "4g", 0.1878, 0.4806, 0], ["S", "4g", 0.4065, 0.5823, 0], ["S", "4g", 0.4791, 0.1025, 0]], "relaxed_in": "r²SCAN", "starting_structure": "a calculated one from the Materials Project"}, "values": {"sites": {"Nd1": {"Vzz_1e21_V_per_m2": null}, "Nd2": {"Vzz_1e21_V_per_m2": null}, "Nd3": {"Vzz_1e21_V_per_m2": null}, "In1": {"Vzz_1e21_V_per_m2": -17.7, "asymmetry": 0.07, "Vzz_axis": "towards a neighbouring S", "isotope": "115In", "quadrupole_coupling_size_MHz": 330, "highest_NQR_line_MHz": 55.0}, "In2": {"Vzz_1e21_V_per_m2": 2.27, "asymmetry": 0.11, "Vzz_axis": "along b", "isotope": "115In", "quadrupole_coupling_size_MHz": 42.4, "highest_NQR_line_MHz": 7.07}, "S1": {"Vzz_1e21_V_per_m2": -2.13, "asymmetry": 0.18, "isotope": "33S", "quadrupole_coupling_size_MHz": 3.57, "highest_NQR_line_MHz": 1.8}, "S2": {"Vzz_1e21_V_per_m2": 6.3, "asymmetry": 0.15, "isotope": "33S", "quadrupole_coupling_size_MHz": 10.6, "highest_NQR_line_MHz": 5.3}, "S3": {"Vzz_1e21_V_per_m2": -2.14, "asymmetry": 0.8, "isotope": "33S", "quadrupole_coupling_size_MHz": 3.58, "highest_NQR_line_MHz": 1.97}, "S4": {"Vzz_1e21_V_per_m2": 1.11, "asymmetry": 0.66, "isotope": "33S", "quadrupole_coupling_size_MHz": 1.87, "highest_NQR_line_MHz": 0.999}, "S5": {"Vzz_1e21_V_per_m2": -5.01, "asymmetry": 0.58, "isotope": "33S", "quadrupole_coupling_size_MHz": 8.41, "highest_NQR_line_MHz": 4.44}, "S6": {"Vzz_1e21_V_per_m2": -3.13, "asymmetry": 0.78, "isotope": "33S", "quadrupole_coupling_size_MHz": 5.25, "highest_NQR_line_MHz": 2.88}}}, "ground_state": {"method": "r²SCAN", "program": "our DFT code", "energy_above_hull_meV_per_atom": 0, "magnetic_order_without_4f_moments": "none"}, "notes_on_the_results": {"notes": ["In 10²¹ V/m², Vzz comes out as −7.31 (asymmetry 0.23) at Nd1, −7.02 (asymmetry 0.57) at Nd2 and +5.66 (asymmetry 0.50) at Nd3. That isn't given as a value, since the 4f electrons are frozen as a round shell, which leaves out their own gradient.", "By Löwdin's projections, In1's p orbital along the axis of Vzz holds 0.57 electrons, and the two across it 0.50 each on average; In2's p orbital along the axis of Vzz holds 0.52 electrons, and the two across it 0.53 each on average. These counts move charge from anions to cations, so they compare only between sites with like neighbours, and to about 0.03 electron. In our tests an imbalance of under 0.2 electron followed the gradient poorly.", "Where the asymmetry is near 1, Vzz's sign and axis say little.", "The remaining notes are on the crystal's structure and ground state.", "The crystal's relaxation moved far from the starting structure.", "The crystal's relaxation began in space group P2_12_12 with 40 atoms in the primitive cell, and ended within 0.03 Å of the higher symmetry of space group Pnnm."]}, "run_times": {"this_property": ["Our DFT code, r²SCAN single point with electric field gradients (40 atoms, 60 k-points): 56 s on 16 vCPUs (AMD EPYC).", "Our DFT code, r²SCAN single point (40 atoms, 60 k-points): 65 s on 16 vCPUs (AMD EPYC).", "Together these used 32 vCPU-minutes."]}}